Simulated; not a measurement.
{"formula": "Li3CaCrN3", "space_group": "R-3", "property": "relaxed structure and formation energy", "method": {"name": "r²SCAN", "program": "dft", "known_error": "On compounds other than oxides and halides in our tests, it missed measured formation enthalpies by 0.06 eV per atom and volumes by 1.6% on average. Its competing phases and elements may have used any of our builds. Put on one zero, their energies agreed within 0.13 meV per atom in nine of ten, but about one magnetic run in fifty ended in another state."}, "notes": ["A learned potential took the relaxation's first steps, and DFT finished it. No distortion of lower symmetry was looked for, except any that an order of spins or orbitals brings, so the crystal may be unstable against one.", "The hull is built from a list of measured and predicted phases of these elements, in the same method. Most of those were relaxed by a learned potential and then loosely by DFT, which in a few left the potential's cell as it was.", "In our tests the cohesive energies of 22 transition metals missed by 0.4 eV per atom on average, and a compound carries its elements' errors in proportion.", "The formation energy is relative to bcc Li, fcc Ca, antiferromagnetic bcc Cr and N₂ molecules.", "Our list of phases has no other structure of this formula, so none was compared.", "Its gap is called direct or indirect in the zone of the magnetic cell, which is twice as large as the crystal's primitive cell and folds its bands.", "r²SCAN can choose the wrong magnetic order, or give one to a crystal that really has none.", "r²SCAN puts the magnetic metals Cr, Fe and Co too low in energy beside many of their compounds, so this crystal's energy above the hull may be too high."], "caution": "Some of these results are doubtful; see the notes after them.", "values": {"formation_energy_eV_per_atom": -0.859, "energy_above_hull_meV_per_atom": 1, "cohesive_energy_eV_per_atom": 3.94, "band_gap_eV": 0.72, "gap_is_direct": true, "least_direct_gap_eV": 0.72, "density_g_per_cm3": 2.98, "volume_Å3_per_atom": 10.79, "magnetic_order": "antiferromagnetic", "kind_of_order_is_decided_in_this_method": true, "net_moment_μB_per_formula_unit": 0.0, "dimensions_of_bonding": 3, "is_polar": false, "nearest_neighbours_Å": {"Cr–N": 1.76, "Li–N": 1.99, "Ca–N": 2.5}, "neighbours": {"Li": "4 N at 1.99 to 2.18 Å [LiN₄, with angles of 88 to 120°]", "Ca": "6 N (3 at 2.50 and 3 at 2.64 Å) [CaN₆ octahedron, angles 83 to 100°]", "Cr": "3 N at 1.76 Å and 1 Cr at 2.27 Å [CrN₃, with angles of 113°]", "N": "1 Cr at 1.76 Å, 4 Li at 1.99 to 2.18 Å and 2 Ca at 2.50 and 2.64 Å"}, "shortest_distances_of_other_pairs_Å": {"Li–Li": 2.34, "Li–Cr": 2.5, "Li–Ca": 2.98, "Ca–Ca": 3.29, "Ca–Cr": 3.45}, "lowest_mixture_of_other_formulas": [{"formula": "Li6CrN4", "space_group": "P4_2/nmc", "share_of_atoms": 0.688, "formation_energy_eV_per_atom": -0.79, "structure_is_from": "the Materials Project"}, {"formula": "Ca3CrN3", "space_group": "Cmcm", "share_of_atoms": 0.292, "formation_energy_eV_per_atom": -1.089, "structure_is_from": "the Materials Project"}, {"formula": "Cr", "share_of_atoms": 0.021}], "energy_above_that_mixture_meV_per_atom": 1}, "structure": {"cell": {"a": 5.696, "c": 18.429}, "sites": [["Li", "18f", 0.0234, 0.3917, 0.3707], ["Ca", "6c", 0, 0, 0.1623], ["Cr", "6c", 0, 0, 0.4383], ["N", "18f", 0.0055, 0.3012, 0.5872]], "relaxed_in": "r²SCAN", "before_relaxation": {"source": "a calculated one from the Open Quantum Materials Database", "space_group": "R-3", "cell": {"a": 5.697, "c": 18.279}, "sites": [["Li", "18f", 0.0216, 0.3892, 0.3704], ["Ca", "6c", 0, 0, 0.1631], ["Cr", "6c", 0, 0, 0.4388], ["N", "18f", 0.0061, 0.3044, 0.587]]}}, "notes_on_the_results": {"notes": ["Through its 4 N, Li shares edges with 3 Li, 2 Ca and 1 Cr, and corners with 6 Li (Li–N–Li 91 to 124°), 4 Ca and 2 Cr. Through its 6 N, Ca shares edges with 6 Li and 3 Ca, and corners with 12 Li and 6 Cr. Through its 3 N, Cr shares edges with 3 Li, and corners with 6 Li and 6 Ca.", "The relaxed crystal is itself among the listed phases, one from OQMD.", "Without a U, the gap in r²SCAN of a compound with moments on an open d shell can be several times too narrow."]}, "run_times": {"relaxation_and_ground_state": ["The learned potential PET-OMat, first guess at the structure, which DFT may not use (16 atoms): 14 s on 4 vCPUs (AMD EPYC).", "r²SCAN single point, 5 runs (16 atoms): from 7 s (100 k-points, light settings) to 30 s (100 k-points, spin-polarised, light settings) on 4 vCPUs (Intel Xeon), summing to 71 s.", "r²SCAN single point, 12 runs (spin-polarised): from 5 s (32 atoms, 50 k-points, light settings) to 57 s (64 atoms, 64 k-points, light settings) on 16 vCPUs, summing to 3.1 min.", "r²SCAN relaxation (16 atoms, 100 k-points, spin-polarised, 6 steps): 9 s on 16 vCPUs (Intel Xeon).", "r²SCAN single point with band energies, 2 runs (32 atoms, 121 k-points, spin-polarised): 14 s (bands at 39 k-points) and 37 s (bands at 70 k-points) on 16 vCPUs.", "Together these used 71 vCPU-minutes."]}}